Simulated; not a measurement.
{"formula": "FeIn2Se4", "space_group": "I-42m", "property": "effective masses", "method": {"name": "r²SCAN+rVV10 without spin–orbit coupling or phonons, as the bare bands' conductivity masses, averaged over each edge's carriers at 300 K", "program": "The DFT code and BoltzTraP2 26.3.1", "known_error": "We have no test on magnets or on bands as narrow as its holes', whose masses depend strongly on the functional, and whose real carriers often hop as small polarons."}, "notes": ["A carrier's mass is the harmonic mean over directions.", "The distance to the next band is the least at one k-point, among the states within 0.1 eV of the edge.", "The masses are averaged over magnetic domains.", "Spin–orbit coupling on its heavy atoms can change the masses markedly.", "The moments are held in their order, which a real crystal may have lost at 300 K. Another order, even of nearly the same energy, can halve or double a heavy mass.", "The remaining notes are on the crystal's structure and ground state.", "Without a U, the gap in r²SCAN+rVV10 of a compound with moments on an open d shell can be several times too narrow.", "r²SCAN+rVV10 can choose the wrong magnetic order, or give one to a crystal that really has none."], "caution": "Some of these results are doubtful; see the notes after them.", "values": {"electron_mass_mₑ": 0.28, "electron_masses_by_direction_mₑ": {"in the ab plane": 0.29, "along c": 0.26}, "electron_density_of_states_mass_mₑ": 0.26, "effective_density_of_conduction_states_at_300_K_per_cm3": 3.3e+18, "distance_to_the_next_conduction_band_of_its_spin_eV": 0.74, "hole_mass_mₑ": 4.9, "hole_masses_by_direction_mₑ": {"in the ab plane": 4.0, "along c": 9.3}, "hole_density_of_states_mass_mₑ": 7.2, "effective_density_of_valence_states_at_300_K_per_cm3": 4.9e+20, "distance_to_the_next_valence_band_of_its_spin_eV": 0.65}, "structure": {"cell": {"a": 5.763, "c": 11.462}, "sites": [["Fe", "2a", 0, 0, 0], ["In", "4d", 0, 0.5, 0.25], ["Se", "8i", 0.242, 0.242, 0.3909]], "relaxed_in": "r²SCAN+rVV10", "starting_structure": "a calculated one from the Alexandria database"}, "ground_state": {"method": "r²SCAN+rVV10", "program": "dft", "energy_above_hull_meV_per_atom": 14, "magnetic_order": "antiferromagnetic"}, "notes_on_the_results": {"notes": ["The gap of these bands, 0.36 eV, is well under HSE06's, 1.79, but HSE06 can overstate the gaps of such compounds, so either may be the nearer.", "The real crystal may be a metal, without these band edges.", "The magnetic cell is twice as large as the crystal's primitive cell. That folds the bands, so the next band can be the same one, brought from another wavevector."]}, "run_times": {"this_property": ["r²SCAN+rVV10 single point with band energies, 6 runs (14 atoms, 300 k-points, spin-polarised): from 58 s (bands at 46 k-points) to 3.2 min (bands at 320 k-points) on 16 vCPUs (AMD EPYC), summing to 12 min.", "BoltzTraP2, band interpolation and Boltzmann transport (14 atoms, 4 bands, 389 irreducible k-points): 22 s on 4 vCPUs (AMD EPYC).", "Together these used 3.1 vCPU-hours."]}}